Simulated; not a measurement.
{"formula": "Bi6ZrO12", "space_group": "R-3", "property": "Bader charges", "method": {"name": "r²SCAN, with Bader's analysis of the density", "program": "our DFT code", "known_error": "In our tests on over 100 crystals, our DFT code's and VASP's mean charges of an element differed by 0.01 e in the median, and by about 0.3 e at most, in perchlorates, where our DFT code's match a calculation with all the electrons."}, "notes": ["Sites are numbered by element in the order of the structure's list, and are given only where an element's atoms differ by 0.05 e or more.", "A Bader charge is not an oxidation state: in a salt it's usually smaller, and in an alloy it also counts how the atoms share the space.", "Our own script averages the atoms' charges, and gives any maximum of the density on a bond between two like atoms of a non-metal or metalloid to those atoms.", "Electrons between the atoms, as in an electride, count as an atom's unless the density has a maximum there.", "The values leave out spin–orbit coupling.", "The remaining notes are on the crystal's structure and ground state.", "Without a U, r²SCAN can turn an insulating oxide or halide with moments into a metal.", "r²SCAN can give a metal moments that are too large, or that the real one lacks, and can choose the wrong order."], "caution": "The crystal's structure or ground state is in some doubt; see the notes after the results.", "structure": {"cell": {"a": 10.237, "c": 9.611}, "sites": [["Bi", "18f", 0.0451, 0.2464, 0.6649], ["Zr", "3a", 0, 0, 0], ["O", "18f", 0.0395, 0.1898, 0.8827], ["O", "18f", 0.0378, 0.2056, 0.3824]], "relaxed_in": "r²SCAN", "starting_structure": "a calculated one from the Alexandria database"}, "values": {"mean_charges_e": {"Bi": 2.02, "Zr": 2.67, "O": -1.23}, "charges_of_unlike_sites_e": {"O1": -1.26, "O2": -1.21}, "mean_basin_volumes_Å3": {"Bi": 17.8, "Zr": 10.3, "O": 14.5}}, "ground_state": {"method": "r²SCAN", "program": "our DFT code", "energy_above_hull_meV_per_atom": 91, "magnetic_order": "ferromagnetic", "kind_of_order_is_decided_in_this_method": false}, "notes_on_the_results": {"notes": ["The remaining notes are on the crystal's structure and ground state.", "The magnetic order is undecided, since the lowest states are too close to rank with confidence.", "The ground state's Fermi level lies about 0.3 eV below a gap of about 3.1 eV, with 2 holes between them for every 19 atoms.", "By the formula's charges, its Bi has a partly filled s shell, so in the real crystal those ions may split into two valences, and have no moments. In our tests the lowest forms of BaBiO₃, SrBiO₃ and BiO₂ had two Bi sites and no moments."]}, "run_times": {"this_property": ["Our DFT code, r²SCAN single point with Bader charges (19 atoms, 320 k-points, spin-polarised): 41 s on 16 vCPUs (AMD EPYC)."]}}